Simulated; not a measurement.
{"formula": "La5Bi4Sb", "space_group": "I4/m", "property": "electric field gradients and quadrupole couplings", "method": {"name": "r²SCAN+rVV10", "program": "dft", "known_error": "In our tests on 74 crystals, 83 quadrupole couplings of various elements lay typically 10% from the measured ones, and within 25% four times in five, though small ones can be far off."}, "notes": ["The gradients are for atoms at rest. Vzz is the tensor's principal value of largest size. A coupling is the size of eQVzz/h, for the isotope's tabulated quadrupole moment Q (Stone, IAEA, INDC(NDS)-0833, 2021, and for Bi arXiv:2503.19488). A site's number counts its element's sites in the structure's order. The gradients are calculated with harder PAW data than usual, which can change the gradients at elements other than Bi by about a tenth.", "Spin–orbit coupling is left out, which can move the gradients at and beside Bi and Sb. In our tests it moved some heavy elements' by next to nothing, and Bi's in Bi₂Se₃ by over half."], "caution": "Some of these results are doubtful; see the notes after them.", "values": {"sites": {"La1": {"Vzz_1e21_V_per_m2": -0.46, "asymmetry": 0.0, "isotope": "139La", "quadrupole_coupling_size_MHz": 2.29, "highest_NQR_line_MHz": 0.49}, "La2": {"Vzz_1e21_V_per_m2": -0.43, "asymmetry": 0.45, "isotope": "139La", "quadrupole_coupling_size_MHz": 2.16, "highest_NQR_line_MHz": 0.452}, "Bi": {"Vzz_1e21_V_per_m2": 0.82, "asymmetry": 0.08, "Vzz_axis": "at right angles to c (towards a neighbouring La)", "isotope": "209Bi", "quadrupole_coupling_size_MHz": 8.39, "highest_NQR_line_MHz": 1.4}, "Sb": {"Vzz_1e21_V_per_m2": 0.8, "asymmetry": 0.0, "isotope": "121Sb", "quadrupole_coupling_size_MHz": 10.5, "highest_NQR_line_MHz": 3.16}}}, "structure": {"cell": {"a": 10.445, "c": 6.606}, "sites": [["La", "2a", 0, 0, 0], ["La", "8h", 0.2026, 0.4008, 0], ["Bi", "8h", 0.0992, 0.6998, 0], ["Sb", "2b", 0, 0, 0.5]], "relaxed_in": "r²SCAN+rVV10", "starting_structure": "a calculated one from the Alexandria database"}, "ground_state": {"method": "r²SCAN+rVV10", "program": "dft", "energy_above_hull_meV_per_atom": 1, "magnetic_order": "none"}, "notes_on_the_results": {"notes": ["At Bi, a coarser mesh of k-points changes the gradient by 5%.", "Among the atoms of Bi, Vzz lies along 2 different directions.", "By Löwdin's projections, Bi's p orbital along the axis of Vzz holds 1.29 electrons, and the two across it 1.29 each on average. These counts move charge from anions to cations, so they compare only between sites with like neighbours, and to about 0.03 electron. In our tests an imbalance of under 0.2 electron followed the gradient poorly.", "At La1, La2 and Sb, a coarser mesh of k-points may change the gradient by up to a quarter, or by 0.04 × 10²¹ V/m² where it is small.", "The remaining notes are on the crystal's structure and ground state.", "Spin–orbit coupling takes the ground state's density of states at the Fermi level from 0.07 to 0.16 per eV per atom."]}, "run_times": {"this_property": ["r²SCAN+rVV10 single point with electric field gradients, 2 runs (10 atoms, 800 eV cutoff): 58 s (648 k-points) and 1.8 min (1,215 k-points) on 16 vCPUs (AMD EPYC).", "r²SCAN+rVV10 single point (10 atoms, 256 k-points): 21 s on 16 vCPUs (AMD EPYC).", "Together these used 50 vCPU-minutes."]}}